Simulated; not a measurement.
{"formula": "C11H19N4O4P", "space_group": "P-1", "property": "orbital make-up of the electronic states", "method": {"name": "r²SCAN+rVV10, with Löwdin's projections of the states", "program": "our DFT code", "known_error": "In our tests on 61 crystals, our DFT code and VASP agreed within 0.05 eV on a centre and 1 point on a share nine times in ten, but another choice of orbitals often changes a share by 10 to 60% of itself, and typically moves a centre by 0.1 eV, or by 0.3 for an early metal's d and 0.7 for a metal's p."}, "notes": ["Our DFT code projects the states on free atoms' orbitals, made orthogonal by Löwdin's method, and our own script averages over energy, so counts and shares are approximate.", "A shell's centre is the mean energy of the middle 80% of its filled states, over all its element's atoms, and its marks are the means around their 10% and 90% points. Its count includes its share of the bonds, so a formally empty shell has one too.", "What a shell has below the lowest energy that is counted, as in the 2s bands of N, O and F, is left out, so its count can be short.", "Energies are from the valence-band top, and states are counted down to −12 eV. A shell may have gaps between its marks, so its centre is a mean and needn't be a level. Weight in a distant band can pull a mark far out, and the centre too.", "The shares of the highest filled and the lowest empty state are means over any states that are degenerate with them. Those within 0.3 eV can differ, since a flatter band nearby can outweigh that state.", "The rest of the states lies in shells that aren't named, such as most elements' outer s, or in no orbital, as between the atoms.", "The remaining notes are on the crystal's structure and ground state.", "In a crystal of molecules, the gap in r²SCAN+rVV10 was typically 35 to 45% narrower than by G₀W₀ in our tests."], "structure": {"cell": {"a": 7.536, "b": 10.163, "c": 10.248, "alpha": 115.68, "beta": 104.91, "gamma": 95.8}, "sites": [["C", "2i", 0.02, 0.2779, 0.4414], ["C", "2i", 0.0471, 0.2013, 0.6547], ["C", "2i", 0.0756, 0.5712, 0.2253], ["C", "2i", 0.1086, 0.7387, 0.2915], ["C", "2i", 0.0921, 0.538, 0.8726], ["C", "2i", 0.099, 0.2077, 0.5358], ["C", "2i", 0.1695, 0.1294, 0.7112], ["C", "2i", 0.1836, 0.0952, 0.8393], ["C", "2i", 0.2105, 0.4905, 0.2491], ["C", "2i", 0.2857, 0.5275, 0.9415], ["C", "2i", 0.415, 0.5499, 0.3423], ["H", "2i", 0.0454, 0.0733, 0.8505], ["H", "2i", 0.0404, 0.2261, 0.3305], ["H", "2i", 0.1311, 0.7324, 0.5766], ["H", "2i", 0.1281, 0.7736, 0.2077], ["H", "2i", 0.0894, 0.3981, 0.5002], ["H", "2i", 0.1507, 0.7745, 0.9636], ["H", "2i", 0.2424, 0.7911, 0.3883], ["H", "2i", 0.1888, 0.2038, 0.1698], ["H", "2i", 0.2774, 0.1899, 0.948], ["H", "2i", 0.2405, -0.003, 0.8223], ["H", "2i", 0.2802, 0.4453, 0.983], ["H", "2i", 0.3213, 0.1194, 0.4464], ["H", "2i", 0.3589, 0.4925, 0.8572], ["H", "2i", 0.3697, 0.6369, 0.0373], ["H", "2i", 0.3903, 0.0327, 0.6349], ["H", "2i", 0.4366, 0.6239, 0.4635], ["H", "2i", 0.432, 0.8557, 0.9133], ["H", "2i", 0.483, 0.4578, 0.3321], ["H", "2i", 0.486, 0.6176, 0.3032], ["P", "2i", 0.3961, 0.0587, 0.1899], ["O", "2i", 0.2017, 0.1023, 0.1701], ["O", "2i", 0.3724, 0.9038, 0.0597], ["O", "2i", 0.46, 0.8194, 0.8137], ["O", "2i", 0.4661, 0.0696, 0.3485], ["N", "2i", 0.0523, 0.6721, 0.9018], ["N", "2i", 0.1309, 0.3427, 0.1708], ["N", "2i", 0.2432, 0.141, 0.5221], ["N", "2i", 0.287, 0.0953, 0.6292]], "relaxed_in": "r²SCAN+rVV10", "starting_structure": "a measured one from the Crystallography Open Database"}, "values": {"filled_shells": {"C 2p": {"electrons_per_atom": 2.8, "centre_eV": -4.66, "lower_mark_eV": -8.1, "upper_mark_eV": -1.1}, "H 1s": {"electrons_per_atom": 0.6, "centre_eV": -5.35, "lower_mark_eV": -9.1, "upper_mark_eV": -2.9}, "P 3p": {"electrons_per_atom": 1.1, "centre_eV": -5.73, "lower_mark_eV": -8.6, "upper_mark_eV": -3.0}, "O 2p": {"electrons_per_atom": 5.0, "centre_eV": -3.34, "lower_mark_eV": -7.8, "upper_mark_eV": -1.1}, "N 2p": {"electrons_per_atom": 3.3, "centre_eV": -5.35, "lower_mark_eV": -9.5, "upper_mark_eV": -0.7}}, "shares_within_0.3_eV_of_the_valence_band_top_percent": {"C 2p": 67, "N 2p": 24, "H 1s": 7, "O 2p": 1, "the rest": 1}, "shares_within_0.3_eV_of_the_conduction_band_bottom_percent": {"C 2p": 46, "N 2p": 40, "H 1s": 8, "the rest": 6}, "shares_of_the_highest_filled_state_percent": {"C 2p": 67, "N 2p": 25, "H 1s": 6, "O 2p": 1, "the rest": 1}, "shares_of_the_lowest_empty_state_percent": {"C 2p": 50, "N 2p": 35, "H 1s": 8, "the rest": 7}}, "ground_state": {"method": "r²SCAN+rVV10", "program": "our DFT code", "energy_above_hull_meV_per_atom": 145, "magnetic_order": "none"}, "notes_on_the_results": {"notes": ["The remaining notes are on the crystal's structure and ground state.", "Its volume ends 6% smaller than in the measured structure from which it began. The calculation leaves out thermal and zero-point expansion."]}, "run_times": {"this_property": ["Our DFT code, r²SCAN+rVV10 single point with density of states (78 atoms, 36 k-points, 392-point k-mesh for the density of states): 5.5 min on 16 vCPUs (AMD EPYC)."]}}